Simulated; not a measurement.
{"formula": "TiTaCo2", "space_group": "Fm-3m", "property": "orbital make-up of the electronic states", "method": {"name": "r²SCAN, with Löwdin's projections of the states", "program": "our DFT code", "known_error": "In our tests on 61 crystals, our DFT code and VASP agreed within 0.05 eV on a centre and 1 point on a share nine times in ten, but another choice of orbitals often changes a share by 10 to 60% of itself, and typically moves a centre by 0.1 eV, or by 0.3 for an early metal's d and 0.7 for a metal's p."}, "notes": ["Our DFT code projects the states on free atoms' orbitals, made orthogonal by Löwdin's method, and our own script averages over energy, so counts and shares are approximate.", "A shell's centre is the mean energy of the middle 80% of its filled states, over all its element's atoms, and its marks are the means around their 10% and 90% points. Its count includes its share of the bonds, so a formally empty shell has one too.", "Energies are from the Fermi level, and states are counted down to −12 eV, or −17 for Ti 3d and Ta 5d. A shell may have gaps between its marks, so its centre is a mean and needn't be a level. Weight in a distant band can pull a mark far out, and the centre too.", "Densities of states are of both spins, and are converged to about 5%, except beside narrow peaks and in dips. Those at the Fermi level are averaged over about 0.1 eV, so beside a steep edge they take in its tail.", "The rest of the states lies in shells that aren't named, such as most elements' outer s, or in no orbital, as between the atoms. Most metals' empty p shells aren't projected on, so their neighbours' counts and shares take in part of that weight.", "These states are calculated without spin–orbit coupling, which would split Ta 5d.", "The remaining notes are on the crystal's structure and ground state.", "r²SCAN puts the magnetic metals Cr, Fe and Co too low in energy beside many of their compounds, so one that has been made can seem unstable, most of all where that element is among its competing phases.", "r²SCAN can give a metal moments that are too large, or that the real one lacks, and can choose the wrong order."], "structure": {"cell": {"a": 6.058}, "sites": [["Ti", "4a", 0, 0, 0], ["Ta", "4b", 0.5, 0.5, 0.5], ["Co", "8c", 0.25, 0.25, 0.25]], "relaxed_in": "r²SCAN", "starting_structure": "a calculated one from the Alexandria database"}, "values": {"filled_shells": {"Ti 3d": {"electrons_per_atom": 2.9, "centre_eV": -2.19, "lower_mark_eV": -4.5, "upper_mark_eV": -0.3}, "Ta 5d": {"electrons_per_atom": 4.2, "centre_eV": -2.68, "lower_mark_eV": -4.6, "upper_mark_eV": -0.5}, "Co 3d": {"electrons_per_atom": 7.7, "centre_eV": -2.69, "lower_mark_eV": -4.3, "upper_mark_eV": -1.4}}, "states_at_the_fermi_level_per_eV_per_atom": 0.87, "mean_states_per_eV_per_atom_in_ranges_from_the_fermi_level": {"−1.5 to 0 eV": 0.76, "−0.3 to 0 eV": 0.77, "0 to 0.3 eV": 0.73, "0 to 1.5 eV": 1.06}, "shares_at_the_fermi_level_percent": {"Ti 3d": 36, "Ta 5d": 33, "Co 3d": 21, "the rest": 10}, "states_at_the_fermi_level_per_eV_per_atom_of_its_element": {"Ti 3d": 1.25, "Ta 5d": 1.15, "Co 3d": 0.36}}, "ground_state": {"method": "r²SCAN", "program": "our DFT code", "energy_above_hull_meV_per_atom": 19, "magnetic_order": "ferromagnetic"}, "notes_on_the_results": {"notes": ["Within 1.5 eV of the Fermi level the density of states, per eV and atom and averaged over about 0.1 eV, is highest (2.42) at +1.30 eV. Within 1.5 eV of the Fermi level it is lowest (0.37) at +0.50 eV.", "The remaining notes are on the crystal's structure and ground state.", "The crystal's relaxation began in space group Pmmn with 8 atoms in the primitive cell, and ended within 0.03 Å of the higher symmetry of space group Fm-3m."]}, "run_times": {"this_property": ["Our DFT code, r²SCAN single point with density of states (8 atoms, 384 k-points, 2,475-point k-mesh for the density of states, spin-polarised): 41 s on 16 vCPUs (Intel Xeon)."]}}